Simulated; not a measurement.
{"formula": "CaGd2Cu2Al7", "space_group": "R-3m", "property": "orbital make-up of the electronic states", "method": {"name": "r²SCAN, with Löwdin's projections of the states", "program": "our DFT code", "known_error": "In our tests on 61 crystals, our DFT code and VASP agreed within 0.05 eV on a centre and 1 point on a share nine times in ten, but another choice of orbitals often changes a share by 10 to 60% of itself, and typically moves a centre by 0.1 eV, or by 0.3 for an early metal's d and 0.7 for a metal's p."}, "notes": ["Our DFT code projects the states on free atoms' orbitals, made orthogonal by Löwdin's method, and our own script averages over energy, so counts and shares are approximate.", "A shell's centre is the mean energy of the middle 80% of its filled states, over all its element's atoms, and its marks are the means around their 10% and 90% points. Its count includes its share of the bonds, so a formally empty shell has one too.", "r²SCAN puts Gd's filled 4f states about 3 eV too high, and its empty ones too low.", "Energies are from the Fermi level, and states are counted down to −12 eV, or −17 for Gd 5d and Al 3p. A shell may have gaps between its marks, so its centre is a mean and needn't be a level. Weight in a distant band can pull a mark far out, and the centre too.", "Densities of states are of both spins, and are converged to about 5%, except beside narrow peaks and in dips. Those at the Fermi level are averaged over about 0.1 eV, so beside a steep edge they take in its tail.", "The rest of the states lies in shells that aren't named, such as most elements' outer s, or in no orbital, as between the atoms. Most metals' empty p shells aren't projected on, so their neighbours' counts and shares take in part of that weight.", "The empty d shell of Ca is projected on for the shares, and not for the counts.", "The d shells of Ca and Gd are wide enough to take in part of the neighbours' states, so their weight in the filled states and at the Fermi level can be too high.", "These states are calculated without spin–orbit coupling, which would split Gd 4f.", "The remaining notes are on the crystal's structure and ground state.", "r²SCAN can choose the wrong magnetic order in a metal."], "values": {"filled_shells": {"Gd 5d": {"electrons_per_atom": 2.4, "centre_eV": -1.87, "lower_mark_eV": -5.5, "upper_mark_eV": -0.3}, "Gd 4f": {"electrons_per_atom": 7.0, "centre_eV": -5.04, "lower_mark_eV": -5.1, "upper_mark_eV": -5.0}, "Cu 3d": {"electrons_per_atom": 9.7, "centre_eV": -3.59, "lower_mark_eV": -4.4, "upper_mark_eV": -2.7}, "Al 3p": {"electrons_per_atom": 2.4, "centre_eV": -3.09, "lower_mark_eV": -7.1, "upper_mark_eV": -0.7}}, "states_at_the_fermi_level_per_eV_per_atom": 0.34, "mean_states_per_eV_per_atom_in_ranges_from_the_fermi_level": {"−1.5 to 0 eV": 0.48, "−0.3 to 0 eV": 0.41, "0 to 0.3 eV": 0.29, "0 to 1.5 eV": 0.34}, "shares_at_the_fermi_level_percent": {"Al 3p": 39, "Gd 5d": 34, "Ca 3d": 8, "Cu 3d": 3, "Gd 4f": 2, "the rest": 15}, "states_at_the_fermi_level_per_eV_per_atom_of_its_element": {"Ca 3d": 0.32, "Gd 5d": 0.69, "Gd 4f": 0.032, "Cu 3d": 0.062, "Al 3p": 0.23}}, "structure": {"cell": {"a": 5.522, "c": 25.499}, "sites": [["Ca", "3a", 0, 0, 0], ["Gd", "6c", 0, 0, 0.143], ["Cu", "6c", 0, 0, 0.3352], ["Al", "3b", 0, 0, 0.5], ["Al", "18h", 0.1639, 0.8361, 0.2554]], "relaxed_in": "r²SCAN", "starting_structure": "a calculated one from the Open Quantum Materials Database"}, "ground_state": {"method": "r²SCAN", "program": "our DFT code", "energy_above_hull_meV_per_atom": 2, "magnetic_order": "antiferromagnetic"}, "notes_on_the_results": {"notes": ["Within 1.5 eV of the Fermi level the density of states, per eV and atom and averaged over about 0.1 eV, is highest (0.66) at the upper end of that range. Within 1.5 eV of the Fermi level it is lowest (0.23) at +0.70 eV."]}, "run_times": {"this_property": ["Our DFT code, r²SCAN single point with density of states, 2 runs (24 atoms, 8×8×8 k-mesh, 14×14×14 k-mesh for the density of states, spin-polarised): 3.5 to 5.1 min each on 16 vCPUs.", "Of these, the runs added for the analysis of the shells (methods run: r²SCAN) used 82 vCPU-minutes.", "Of these, the runs added for the analysis of the Fermi level (methods run: r²SCAN) used 56 vCPU-minutes.", "A calculation may also rest on runs that weren't added for it."]}}